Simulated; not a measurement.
{"material": "amorphous Ge₄₉Te₃₃Se₁₈", "nominal_atomic_percent": {"Ge": 49.0, "Se": 18.0, "Te": 33.0}, "how_its_cells_were_made": "A learned potential (a NEP) cooled 6 melts of about 100 atoms (starting temperature 1200 K) at 0.7 to 6.3 K/ps, under 0.3 GPa, and another, PET-MAD, annealed them. VASP, in r²SCAN+rVV10 without spin, then relaxed each glass's atoms and volume at 0 K. The melts were cooled under a load, which was chosen to bring six trial glasses near their measured densities. So fast a quench leaves more disorder than a real glass has, and the composition may really crystallise or unmix.", "remarks": ["Some of these results are doubtful; see the notes after them."], "cells": 5, "density": {"method": "The volume that VASP's r²SCAN+rVV10 gave after the learned potential's quench.", "known_error": "It was about 4% under the measured density in 32 chalcogenide glasses and films.", "g_per_cm3": 5.27}, "thermal_conductivity": {"method": "Calculated by the harmonic theory of Allen and Feldman, in r²SCAN+rVV10 without spin, by our plane-wave PAW DFT code. That relaxed each cell's atoms again at its volume, to 0.003 eV/Å, and found its force constants by perturbation theory, at 300 eV and Γ. They were interpolated to 4×4×4 wavevectors, with the long-ranged forces of the Born charges. Those forces are left out in cells 1, 2, 4 and 5, where the filled and empty levels at that k-point, which may be a defect's, lie within 0.5 eV, and the levels there are smeared by 0.05 eV. A mode's diffusivity sums its couplings to the others by the heat flux, and we gave that sum's delta function a Gaussian's standard deviation of 0.35 to 0.36 meV, which is four spacings of the lower half of the modes. The modes have Bose–Einstein statistics, and the structure is frozen at every temperature. Anharmonicity, the long free paths of sound waves, any electrons' heat and a film's interfaces are left out.", "known_error": "It usually reads low, and it failed its check on changes. For about 35 chalcogenide glasses and films at room temperature, it gave a median of about 0.75 of the measured value, and 0.6 to 1.15 for eight in ten. Most bulk selenides read about 0.7, as did Ge₂Sb₂Te₅, the best-measured film, while one laboratory's films and two Te-rich glasses mostly read high. It followed the changes among bulk Ge–Ga–Se glasses, but among like tellurides it did worse than assuming none. Other temperatures are unchecked, and many such glasses soften or crystallise below 600 K.", "numerical_tests": "In tests on about ten chalcogenide cells, another k-point moved the value at 300 K by up to 4%, and the recommended 500 eV by about 1% at most. Leaving out the Born charges' forces lowered it by 2 to 6%. VASP's force constants, with our own sum, gave 7% more in one cell. Twice the atoms moved GeSe₂'s by −1 ± 3%.", "cautions": ["Some of these results are doubtful; see the notes after them."], "at_300_k_w_per_m_k": 0.181, "its_standard_error_over_the_cells": 0.005, "by_cell_at_300_k_w_per_m_k": {"1": 0.175, "2": 0.181, "3": 0.188, "4": 0.167, "5": 0.196}, "thermal_diffusivity_at_300_k_mm2_per_s": 0.131, "by_temperature_w_per_m_k": {"100 K": 0.166, "150 K": 0.175, "200 K": 0.179, "250 K": 0.18, "300 K": 0.181, "400 K": 0.182, "500 K": 0.183, "600 K": 0.183}, "notes_on_the_results": {"cautions": ["In cell 5, some interpolated modes away from Γ are imaginary, and are left out."]}}, "minimum_thermal_conductivity": {"method": "Cahill and Pohl's formula, for comparison, with the speeds of sound from Voigt's averages of VASP's r²SCAN+rVV10 elastic constants. For those a learned potential proposed how the ions follow a strain.", "known_error": "It reads high. For about 35 chalcogenides, the value at 300 K was a median 1.3 times the measured one, and 1.1 to 2.1 for eight in ten. Such cells' Young's moduli average about 14% under the measured ones, so the speeds are probably a little low.", "longitudinal_and_transverse_speeds_km_per_s": [2.7, 1.48], "at_300_k_w_per_m_k": 0.33, "at_high_temperature_w_per_m_k": 0.33}, "thermodynamics": {"method": "Our harmonic sums over the same r²SCAN+rVV10 modes of our DFT code, at constant volume.", "known_error": "They weren't checked against measurements. They leave out anharmonicity, expansion, the glass transition and the configurational entropy.", "heat_capacity_j_per_g_k": {"100 K": 0.205, "150 K": 0.237, "200 K": 0.25, "250 K": 0.257, "300 K": 0.262, "400 K": 0.266, "500 K": 0.268, "600 K": 0.269}, "vibrational_entropy_at_300_k_j_per_k_and_mole_of_atoms": 43.7, "zero_point_energy_mev_per_atom": 22.7}, "vibrations": {"method": "Our sums over the same harmonic r²SCAN+rVV10 modes and Allen–Feldman diffusivities of our DFT code, with the cells pooled. A participation ratio is 1 where all atoms share a mode's energy equally.", "known_error": "They weren't checked against measurements. In four cells of various glasses, VASP's wavenumbers agreed within about 5 cm⁻¹ (root mean square). So small a cell describes the lowest band poorly, and overstates a localised mode's participation ratio.", "columns": ["per cent of the modes", "their mean diffusivity in mm²/s", "per cent of the conductivity at 300 K", "their mean participation ratio at Γ", "per cent of the infrared intensity at Γ, by the Born charges of cell 3"], "by_wavenumber_per_cm": {"0 to 20": [1.8, 0.634, 8.9, 0.31, 1.1], "20 to 40": [8.1, 0.339, 21.7, 0.43, 2.7], "40 to 60": [12.5, 0.236, 23.2, 0.47, 5.3], "60 to 80": [13.6, 0.172, 18.3, 0.49, 6.6], "80 to 100": [11.2, 0.122, 10.6, 0.43, 12.3], "100 to 120": [7.3, 0.079, 4.5, 0.31, 10.2], "120 to 140": [6.5, 0.066, 3.3, 0.26, 9.3], "140 to 160": [8.0, 0.062, 3.8, 0.26, 14.4], "160 to 180": [7.1, 0.044, 2.4, 0.23, 9.8], "180 to 200": [6.9, 0.032, 1.6, 0.18, 8.3], "200 to 220": [5.7, 0.022, 0.9, 0.12, 7.6], "220 to 240": [5.1, 0.014, 0.5, 0.09, 4.8], "240 to 260": [3.1, 0.011, 0.2, 0.08, 4.5], "260 to 280": [2.2, 0.006, 0.1, 0.05, 1.5], "280 to 300": [1.0, 0.003, 0.0, 0.03, 1.6]}}, "notes_on_the_results": {"remarks": ["1 of the 6 melts showed Bragg peaks at first, and ended amorphous only when cooled again, faster.", "1 of the 6 melts ended with crystallites or stacked layers, and is left out."]}, "run_times": ["r²SCAN+rVV10 relaxation, perturbation theory and Allen–Feldman sums in our DFT code, 4 runs (100 atoms): 639 to 1,165 s each on 16 vCPUs (AMD EPYC).", "r²SCAN+rVV10 relaxation, perturbation theory with a field and Allen–Feldman sums in our DFT code (100 atoms): 1,057 s on 16 vCPUs (AMD EPYC)."]}